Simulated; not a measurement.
{"formula": "CoNiZnAl", "space_group": "P4mm", "property": "magnetic ordering temperature, exchange couplings and magnons", "method": {"name": "r²SCAN linear response, with a classical Monte Carlo", "program": "The DFT code and UppASD 6.0.2"}, "notes": ["The spins are turned slightly, with all the electrons free to relax, and the energy is mapped on E = −Σ J e·e over pairs of unit vectors, so a positive J favours parallel spins.", "The Curie–Weiss temperature is much rougher than an ordering temperature, and can have the wrong sign where couplings compete.", "A coupling's neighbours are the number of such pairs that an atom of its first site has, on average.", "The remaining notes are on the crystal's structure and ground state.", "r²SCAN puts the magnetic metals Cr, Fe and Co too low in energy beside many of their compounds, so one that has been made can seem unstable, most of all where that element is among its competing phases.", "r²SCAN can give a metal moments that are too large, or that the real one lacks, and can choose the wrong order."], "caution": "Some of these results are doubtful; see the notes after them.", "values": {"neel_temperature_K": 277, "mean_field_temperature_K": 434, "curie_weiss_temperature_K": -789, "model_keeps_the_order": true, "magnon_bandwidth_meV": 417, "fastest_magnon_speed_km_per_s": 230, "slowest_magnon_speed_km_per_s": 98, "mean_spins_with_what_they_induce_μB": {"Co": 0.63}, "chief_couplings": [{"pair": "Co–Co", "distance_Å": 2.85, "neighbours": 4, "spins": "opposed", "J_meV": -30.2}, {"pair": "Co–Co", "distance_Å": 4.02, "neighbours": 4, "spins": "parallel", "J_meV": -6.3}, {"pair": "Co–Co", "distance_Å": 5.69, "neighbours": 4, "spins": "parallel", "J_meV": -6.4}, {"pair": "Co–Co", "distance_Å": 5.74, "neighbours": 2, "spins": "parallel", "J_meV": 7.9}, {"pair": "Co–Co", "distance_Å": 6.36, "neighbours": 8, "spins": "opposed", "J_meV": -0.7}, {"pair": "Co–Co", "distance_Å": 6.4, "neighbours": 8, "spins": "opposed", "J_meV": -1.8}, {"pair": "Co–Co", "distance_Å": 8.54, "neighbours": 4, "spins": "opposed", "J_meV": -2.1}]}, "structure": {"cell": {"a": 2.846, "c": 5.735}, "sites": [["Co", "1a", 0, 0, 0], ["Ni", "1a", 0, 0, 0.4915], ["Zn", "1b", 0.5, 0.5, 0.7471], ["Al", "1b", 0.5, 0.5, 0.2422]], "relaxed_in": "r²SCAN", "starting_structure": "a calculated one from the Alexandria database"}, "ground_state": {"method": "r²SCAN", "program": "dft", "energy_above_hull_meV_per_atom": 35, "magnetic_order": "antiferromagnetic"}, "notes_on_the_results": {"notes": ["The state that began with all its spins parallel has lost its moments, and lies 43 meV per spin above this order in r²SCAN, which is far less than parallel spins do in the model. So its spins don't follow the model, and none of these values can be relied on.", "In this calculation it is a metal. The moment on Ni (0.12 μB) counts as induced, and not as a spin. Induced moments are by Hirshfeld's partitioning.", "All of one atom's couplings add up to: Co +112 meV. In such a sum each counts as positive where it favours this order. The model fades them out between 12 and 24 Å, and each sum is of the faded ones, though the chief couplings are given whole. In the model, parallel spins lie 158 meV per spin above this order, with the structure held.", "In the model this order is stable against every small turn, so no spiral, canting or other order lies lower.", "Moments this small change their size as they turn, which the model leaves out, so the temperatures may be wrong by a factor of two or more. Couplings that oppose this order cancel 37% of those that favour it. The Monte Carlo's figure is sensitive to errors in that share.", "The magnons are from linear spin-wave theory without anisotropy. The higher magnons would be broadened by the electrons' spin flips. The model holds these small moments at a fixed size, so its magnons may be far off.", "The response is on a k-mesh of 864 points, with a smearing of 0.1 eV.", "A metal's distant couplings converge slowly. In our test on 142 metals of up to 16 atoms, by the force theorem, a k-mesh 1.5 times as fine, with the couplings faded out by 36 Å, changed the mean-field temperature by a median 1%. It changed those stiffnesses and magnon speeds that we would give as values by a median 3%, and one in ten by over 14%, and it reversed the order's stability against small turns in 9 of the metals."]}, "run_times": {"this_property": ["r²SCAN single point (8 atoms, 150 k-points, spin-polarised, light settings): 12 s on 4 vCPUs (Intel Xeon).", "r²SCAN single point with exchange couplings (8 atoms, 864 k-points, spin-polarised): 9.5 min on 8 vCPUs (Intel Xeon).", "UppASD, classical Heisenberg Monte Carlo temperature scan with the model's ground state and spin waves (2 spins and 1,260 couplings per cell, supercells of some thousands of spins): 4.3 min on 4 vCPUs (Intel Xeon).", "Together these used 94 vCPU-minutes."]}}